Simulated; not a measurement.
{"formula": "Sn3(P2O7)2", "space_group": "P2_1/c", "property": "band gap", "method": {"name": "HSE06, without phonons or spin–orbit coupling, but for the values that name the coupling", "program": "dft", "known_error": "In our tests on crystals other than halides to which it gave 4 to 6 eV, HSE06 missed 14 measured band gaps by 0.4 eV on average, nearly always too narrow, and 28 edges of absorption by as much, either way."}, "notes": ["HSE06's band edges were sought on its k-mesh, at points where the ground state's bands lie at or near their edges, and where its own levels pointed to a narrower gap. So a place that symmetry doesn't fix is usually taken from those bands, and is only rough.", "The change that spin–orbit coupling makes to the gap is from HSE06 made self-consistent with it.", "Coordinates of k are in the reciprocal axes of the conventional cell."], "caution": "The crystal's structure or ground state is in some doubt; see the notes after the results.", "values": {"band_gap_eV": 4.81, "gap_type": "indirect", "valence_top_at": "near k = (0.54, 0, −0.2)", "conduction_bottom_at": "zone-boundary point k = (0.5, 0.5, −0.5)", "least_direct_gap_eV": 4.86, "least_direct_gap_at": "near k = (0.5, 0.25, −0.33)", "band_gap_with_spin_orbit_eV": 4.8, "least_direct_gap_with_spin_orbit_eV": 4.86}, "structure": {"cell": {"a": 9.184, "b": 8.866, "c": 7.805, "beta": 106.97}, "sites": [["Sn", "2a", 0, 0, 0], ["Sn", "4e", 0.3034, 0.0704, 0.7062], ["P", "4e", 0.1385, 0.6836, 0.8716], ["P", "4e", 0.3341, 0.4701, 0.7855], ["O", "4e", -0.0038, 0.1385, 0.7895], ["O", "4e", 0.1369, 0.6469, 0.4034], ["O", "4e", 0.1489, 0.5944, 1.039], ["O", "4e", 0.1939, 0.0989, 0.1462], ["O", "4e", 0.289, 0.6445, 0.8127], ["O", "4e", 0.3619, 0.1116, 0.4621], ["O", "4e", 0.5318, -0.0291, 0.7878]], "relaxed_in": "r²SCAN", "starting_structure": "a calculated one from the Materials Project"}, "ground_state": {"method": "r²SCAN", "program": "dft", "energy_above_hull_meV_per_atom": 34, "band_gap_eV": 4.06, "band_gap_with_spin_orbit_eV": 4.05, "magnetic_order": "none"}, "notes_on_the_results": {"notes": ["The remaining notes are on the crystal's structure and ground state.", "The crystal's relaxation moved far from the starting structure."]}, "run_times": {"this_property": ["HSE06 single point with band energies, 2 runs (42 atoms): 42 s (6 k-points, bands at 3 k-points) and 57 s (12 k-points, bands at 9 k-points) on 16 vCPUs (Intel Xeon).", "HSE06+SOC single point with band energies (42 atoms, 6 k-points, bands at 3 k-points): 1.8 min on 32 vCPUs (AMD EPYC).", "Together these used 84 vCPU-minutes."]}}